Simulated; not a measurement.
{"material": "amorphous Si₄O₅N₂", "defect": "Ir in place of Si", "method": "These results are calculated by density functional theory, in the hybrid HSE06 unless a key names another functional. The film is modelled by 6 periodic cells, with no surface, which were chosen from 32 for a low energy, a wide gap and few dangling bonds. First learned NEP potentials quenched them from the melt at about 4 K/ps and a chosen density, with springs against gas molecules, and the learned PET-MAD-S 1.6 annealed those. r²SCAN then aged each by keeping whichever of over 100 local disturbances lowered it, and r²SCAN+rVV10 relaxed it to zero stress. Plain r²SCAN then relaxed its atoms once more. Each site is a random Si atom of a cell. The film only relaxes about the defect, and isn't melted or annealed with it, so an impurity that was there during growth may be bonded otherwise. Our plane-wave PAW DFT code relaxed each charge at fixed volume and spin, first in r²SCAN (500 eV) from distorted starts and from the neighbouring charges' structures, and then in HSE06 (450 eV) from the best of those, at the k-point (¼, ¼, ¼), with Γ too for the band edges. Spin–orbit coupling and zero-point motion are left out. Charged cells have Kumagai and Oba's correction, and vertical levels that of Gake et al., both in our own code, with the film's dielectric constants from perturbation theory in r²SCAN, at Γ in one to three of its cells.", "known_error": "In our tests, mostly on vacancies, H and main-group guests in oxides and nitrides, a site's thermodynamic level in HSE06 moved by 0.05 eV in VASP at the same structures (root mean square), by 0.2 in a cell four times as large, and by 0.2 with 60% more starts, which moved a mean of six sites by 0.1. Most hardly moved, and a few by 1 eV or more. Those starts moved HSE06's vertical levels by 0.4 eV, and formation energies in both HSE06 and r²SCAN by 0.2, apart from two sites in Si₃N₄. Where we compared them, HSE06's gaps of such cells lay from about 1.5 eV under measured ones (SiO₂ and AlN) to about 1 over (Nb₂O₅), so whether a level near an edge is in a real film's gap isn't settled.", "check_against_measurements": "We found no measured level of an identified defect in an amorphous nitride. In HSE06, eleven vertical levels in amorphous oxides were 0.9 eV from measured absorption, photoemission and detrapping energies (root mean square), which misses our bar of 0.6, though an absorption also has the attraction that these leave out. The error in a change was 1.2 eV, against 2.1 for predicting none. HSE06's thermodynamic levels in two silicate glasses failed against redox potentials in melts: under 80% of pairs were in order, and changes were worse than predicting none. A melt compensates each charge and these cells don't, and the errors follow the defect's charge, by about 1 eV for each unit.", "warnings": ["Some of these results are doubtful; see the notes after them."], "definitions": "A level is the Fermi level at which two relaxed charges are equal in energy, whatever barrier lies between them. A vertical level keeps the atoms of its first charge, and has no attraction between electron and hole. Each method's edges are its own highest filled and lowest empty levels of the same cell with nothing added. They can be tail states, and they and the film's own traps can lie on the miscoordinated atoms that a fast quench leaves. U is the level at which a charge gains an electron less that at which it loses one. It is given only at sites where every carrier is on or beside the defect, and the spin on the Ir changes in both steps with no bond between anions made or broken, so its mean needn't be the difference of the mean levels. A carrier counts as spread if under about half of it lies in a sphere of 15 atoms' volume. So small a cell can't hold a shallow, hydrogen-like state. A state with no unpaired electron is spin-restricted. Each method has its own state of each charge, which is the lowest that it found, except that one with a spread carrier has to be 0.7 eV lower to count, and one with a carrier trapped elsewhere 0.5 eV. Charges that weren't tried can be lower, as the film itself can trap further carriers. A bond is any contact within 0.45 Å of the covalent radii's sum that no third atom bridges at over 80°. Formation energies have the Fermi level at the method's own valence edge, and exchange atoms with fcc Ir and Si. They leave out what the glass itself gained, where undoing the defect shows a gain. If the Ir held all the change, its formal valence would be the charge plus 4. An atom's spin or share is that in its Voronoi cell.", "charges_tried": ["+1", "0", "−1", "−2"], "charges_left_out_as_too_large_for_the_cell": ["−3"], "site": "6 of 6", "place_angstrom": [6.05, 5.34, 10.33], "bonds_of_the_Si_that_was_there_in_r2scan": "O at 1.59, O at 1.61, O at 1.62, N at 1.72 Å", "the_host_cells_atoms_by_number_of_bonds_in_r2scan": {"N": {"2": 1, "3": 19}, "O": {"2": 50}, "Si": {"3": 1, "4": 39}}, "structure_before_relaxing_made_from_the_r2scan_host": {"lattice_angstrom": [[11.639, 0.125, -0.219], [0.125, 11.409, -0.137], [-0.219, -0.137, 11.221]], "positions_angstrom": {"N1": [8.12, 10.41, 4.03], "N2": [9.36, 0.56, 6.52], "N3": [5.11, 6.68, 9.82], "N4": [4.92, 9.62, 1.82], "N5": [10.39, 4.58, 4.05], "N6": [7.69, 3.04, 0.42], "N7": [8.94, 5.2, 1.93], "N8": [-0.1, 7.8, 9.24], "N9": [3.77, 2.01, 8.81], "N10": [6.03, 2.82, 7.15], "N11": [2.62, 10.43, 1.35], "N12": [6.72, 1.04, 2.52], "N13": [0.15, 7.5, 0.45], "N14": [10.82, 1.34, 8.37], "N15": [5.14, 2.8, 1.83], "N16": [5.77, 8.65, 4.25], "N17": [9.09, 8.79, 10.3], "N18": [6.52, 9.17, 8.76], "N19": [7.24, 10.09, 6.27], "N20": [10.32, 3.21, 6.05], "O21": [1.63, 0.79, 9.92], "O22": [9.0, 10.52, 8.47], "O23": [10.14, 2.74, 1.54], "O24": [1.78, 6.83, 2.58], "O25": [3.99, 0.15, 11.02], "O26": [11.39, 1.98, 3.76], "O27": [6.8, 8.66, 0.02], "O28": [10.94, 6.97, 2.81], "O29": [6.47, 1.94, 9.36], "O30": [1.51, 8.33, 7.02], "O31": [6.81, 4.61, 9.1], "O32": [7.72, 3.83, 5.15], "O33": [6.71, 7.11, 2.31], "O34": [9.65, 4.24, 10.77], "O35": [1.25, 3.5, 5.06], "O36": [3.26, 4.7, 9.05], "O37": [4.26, 7.05, 2.67], "O38": [3.21, 3.71, 6.64], "O39": [8.88, 7.87, 1.41], "O40": [0.13, 2.66, 10.81], "O41": [3.54, 6.96, 7.78], "O42": [3.2, 2.75, 0.05], "O43": [8.24, 10.43, 1.23], "O44": [1.72, 5.82, 6.23], "O45": [9.09, 5.71, 6.29], "O46": [4.17, 9.08, 10.32], "O47": [1.31, 2.94, 8.44], "O48": [11.62, 4.85, 1.42], "O49": [5.34, 0.11, 7.84], "O50": [7.44, 6.06, 0.03], "O51": [4.67, 9.39, 6.62], "O52": [8.29, 7.85, 5.11], "O53": [3.16, 5.06, 4.18], "O54": [0.12, 10.09, -0.1], "O55": [5.31, 2.63, 4.48], "O56": [4.01, 0.62, 3.23], "O57": [0.45, 9.22, 2.4], "O58": [0.14, 0.42, 1.9], "O59": [3.25, 4.86, 1.61], "O60": [8.62, 7.87, 7.78], "O61": [3.39, 7.6, 5.29], "O62": [9.38, 0.69, 2.84], "O63": [10.71, 7.83, 6.32], "O64": [7.2, 1.27, 5.3], "O65": [5.22, 4.52, -0.13], "O66": [11.38, 10.12, 7.49], "O67": [0.38, 5.12, 10.25], "O68": [3.37, 9.87, 4.19], "O69": [2.34, 6.84, 10.17], "O70": [8.63, 2.96, 8.0], "Si71": [11.46, 4.39, -0.17], "Si72": [0.51, 1.89, 9.44], "Si73": [4.17, 3.78, 0.84], "Si74": [3.1, 5.95, 2.8], "Si75": [10.68, 1.49, 2.4], "Si76": [2.38, 4.53, 5.5], "Si77": [6.56, 2.73, 5.54], "Si78": [10.83, 8.68, 10.42], "Si79": [4.06, 10.2, 0.36], "Si80": [3.13, 1.33, 10.28], "Si81": [7.97, 6.51, 1.48], "Si82": [9.78, 2.12, 7.2], "Si83": [5.96, 10.03, 7.37], "Si84": [7.32, 9.12, 4.83], "Si85": [7.12, 3.17, 8.47], "Si86": [9.25, 4.4, 5.37], "Si87": [10.52, 5.41, 2.57], "Si88": [3.54, 6.28, 9.24], "Si89": [11.34, 3.29, 4.67], "Si90": [5.46, 8.11, 2.62], "Si91": [0.43, 7.6, 2.13], "Si92": [8.14, 11.36, 5.52], "Si93": [9.06, 3.79, 0.85], "Si94": [4.32, 8.9, 5.12], "Si95": [8.29, 9.09, 8.79], "Si96": [2.52, 7.18, 6.57], "Si97": [2.87, 3.36, 8.21], "Si98": [8.32, 9.03, 0.45], "Si99": [0.73, 6.69, 10.3], "Si100": [0.03, 8.41, 7.64], "Si101": [8.13, 11.3, 2.59], "Si102": [9.18, 7.32, 6.36], "Si103": [0.88, 10.41, 1.33], "Si104": [5.59, 8.34, 9.97], "Si105": [10.26, 11.23, 7.73], "Si106": [6.69, 2.3, 1.39], "Si107": [5.2, 1.7, 3.16], "Si108": [5.31, 1.65, 8.22], "Si109": [3.7, 10.49, 2.74], "Ir110": [6.05, 5.34, 10.33]}}, "gap_in_hse06_ev": 5.7, "gap_in_r2scan_ev": 4.69, "levels": [{"charges": "+1/0", "above_valence_edge_in_hse06_ev": 1.22, "below_conduction_edge_in_hse06_ev": 4.48, "above_valence_edge_in_r2scan_ev": 0.72}, {"charges": "0/−1", "above_valence_edge_in_hse06_ev": 2.85, "below_conduction_edge_in_hse06_ev": 2.85, "above_valence_edge_in_r2scan_ev": 2.33}, {"charges": "−1/−2", "above_valence_edge_in_hse06_ev": 4.99, "below_conduction_edge_in_hse06_ev": 0.71, "above_valence_edge_in_r2scan_ev": 4.25}], "vertical_levels": [{"from_charge": "+1", "to_charge": "0", "above_valence_edge_in_hse06_ev": 1.98, "below_conduction_edge_in_hse06_ev": 3.72}, {"from_charge": "0", "to_charge": "+1", "above_valence_edge_in_hse06_ev": 0.39, "below_conduction_edge_in_hse06_ev": 5.31}, {"from_charge": "0", "to_charge": "−1", "above_valence_edge_in_hse06_ev": 3.7, "below_conduction_edge_in_hse06_ev": 2.0}, {"from_charge": "−1", "to_charge": "0", "above_valence_edge_in_hse06_ev": 2.02, "below_conduction_edge_in_hse06_ev": 3.68}, {"from_charge": "−1", "to_charge": "−2", "above_valence_edge_in_hse06_ev": 6.38, "below_conduction_edge_in_hse06_ev": -0.68, "notes_on_hse06": ["Here it lies within the conduction band."]}, {"from_charge": "−2", "to_charge": "−1", "above_valence_edge_in_hse06_ev": 3.53, "below_conduction_edge_in_hse06_ev": 2.17}], "u_by_charge_in_hse06_ev": {"0": 1.63, "−1": 2.14}, "states_in_hse06": [{"charge": "+1", "unpaired_electrons": 2, "carriers": "on or beside the defect", "lowest_of_the_charges_tried_at_fermi_levels": "below 1.22 eV", "formation_energy_in_r2scan_ev": 7.57, "correction_included_in_hse06_ev": 0.5, "bonds_of_the_added_Ir": "O at 1.86, O at 1.87, O at 1.90, N at 1.94, N at 2.14 Å", "atoms_with_most_spin": [{"atom": "Ir110", "spin": 1.01}, {"atom": "N3", "spin": 0.38, "from_the_added_atom_angstrom": 1.9, "bonds": "Si at 1.77, Si at 1.80, Ir at 1.94 Å"}, {"atom": "O31", "spin": 0.23, "from_the_added_atom_angstrom": 1.9, "bonds": "Si at 1.63, Ir at 1.87 Å"}, {"atom": "O50", "spin": 0.16, "from_the_added_atom_angstrom": 1.9, "bonds": "Si at 1.65, Ir at 1.90 Å"}], "other_minima": [{"uncorrected_energy_over_this_in_hse06_ev": 0.22, "unpaired_electrons": 0}, {"uncorrected_energy_over_this_in_hse06_ev": 0.78, "unpaired_electrons": 4}], "unpaired_electrons_tried_in_either_method": [0, 2, 4], "starts": {"HSE06": 3, "r²SCAN": 12}, "largest_force_ev_per_angstrom": 0.042, "relaxed_positions_of_atoms_that_moved_over_0.15_angstrom": {"N3": [5.19, 6.64, 9.94], "N6": [7.32, 3.64, 0.45], "N7": [8.91, 5.36, 1.86], "N12": [6.8, 1.26, 2.44], "N15": [4.98, 2.81, 1.87], "O23": [9.7, 2.66, 1.45], "O26": [11.47, 2.24, 3.46], "O27": [6.82, 8.93, 0.05], "O31": [7.12, 4.67, 9.05], "O33": [6.64, 7.11, 2.12], "O35": [1.17, 3.64, 5.12], "O39": [8.86, 8.13, 1.52], "O41": [3.64, 7.06, 7.96], "O42": [3.04, 2.68, 0.11], "O43": [8.37, 10.68, 1.14], "O44": [1.85, 5.8, 6.47], "O48": [11.47, 4.75, 1.4], "O49": [5.47, 0.11, 7.96], "O50": [7.74, 6.48, -0.2], "O53": [3.15, 5.12, 4.33], "O56": [4.13, 0.54, 3.27], "O58": [-0.02, 0.47, 1.78], "O59": [2.91, 4.72, 1.85], "O62": [9.43, 0.75, 3.06], "O65": [4.72, 4.75, 0.08], "O69": [2.35, 6.73, 10.27], "Si73": [3.85, 3.74, 1.01], "Si74": [3.01, 5.94, 2.93], "Si75": [10.58, 1.57, 2.31], "Si81": [8.04, 6.73, 1.4], "Si93": [8.94, 3.97, 0.82], "Si96": [2.62, 7.2, 6.72], "Si98": [8.37, 9.24, 0.44], "Si106": [6.54, 2.53, 1.36], "Ir110": [6.15, 5.09, 10.59]}}, {"charge": "0", "unpaired_electrons": 1, "carriers": "on or beside the defect", "lowest_of_the_charges_tried_at_fermi_levels": "above 1.22 eV and below 2.85 eV", "formation_energy_in_r2scan_ev": 8.29, "bonds_of_the_added_Ir": "O at 1.88, O at 1.93, N at 1.94, O at 1.96, N at 2.19 Å", "atoms_with_most_spin": [{"atom": "Ir110", "spin": 0.62}, {"atom": "N3", "spin": 0.15, "from_the_added_atom_angstrom": 1.9, "bonds": "Si at 1.74, Si at 1.75, Ir at 1.94 Å"}], "other_minima": [{"uncorrected_energy_over_this_in_hse06_ev": 0.59, "unpaired_electrons": 3}], "unpaired_electrons_tried_in_either_method": [1, 3, 5], "starts": {"HSE06": 2, "r²SCAN": 12}, "largest_force_ev_per_angstrom": 0.019, "relaxed_positions_of_atoms_that_moved_over_0.15_angstrom": {"N2": [9.43, 0.46, 6.4], "N3": [5.16, 6.68, 9.99], "N6": [7.31, 3.59, 0.45], "N7": [8.89, 5.36, 1.82], "N12": [6.79, 1.24, 2.46], "N15": [4.97, 2.8, 1.9], "N20": [10.27, 3.17, 5.9], "O23": [9.72, 2.66, 1.44], "O26": [11.48, 2.24, 3.45], "O27": [6.82, 8.98, 0.04], "O31": [7.29, 4.61, 9.14], "O33": [6.64, 7.12, 2.07], "O35": [1.16, 3.65, 5.11], "O38": [3.18, 3.56, 6.65], "O39": [8.85, 8.12, 1.5], "O41": [3.62, 7.07, 7.97], "O42": [3.0, 2.64, 0.15], "O43": [8.39, 10.69, 1.15], "O44": [1.85, 5.8, 6.47], "O48": [11.48, 4.74, 1.4], "O50": [7.81, 6.52, -0.3], "O53": [3.15, 5.12, 4.34], "O56": [4.13, 0.51, 3.29], "O58": [-0.03, 0.44, 1.78], "O59": [2.9, 4.7, 1.86], "O62": [9.43, 0.76, 3.07], "O65": [4.69, 4.67, 0.05], "O69": [2.35, 6.74, 10.28], "O70": [8.66, 2.82, 7.86], "Si73": [3.84, 3.72, 1.01], "Si74": [3.01, 5.93, 2.92], "Si75": [10.58, 1.57, 2.31], "Si81": [8.03, 6.73, 1.29], "Si82": [9.83, 2.03, 7.05], "Si89": [11.3, 3.39, 4.55], "Si93": [8.92, 3.95, 0.79], "Si96": [2.62, 7.19, 6.73], "Si98": [8.37, 9.24, 0.44], "Si106": [6.53, 2.53, 1.38], "Ir110": [6.13, 5.11, 10.6]}}, {"charge": "−1", "unpaired_electrons": 0, "carriers": "on or beside the defect", "lowest_of_the_charges_tried_at_fermi_levels": "above 2.85 eV and below 4.99 eV", "formation_energy_in_r2scan_ev": 10.62, "correction_included_in_hse06_ev": 0.19, "bonds_of_the_added_Ir": "O at 1.92, O at 1.99, O at 2.01, N at 2.02, N at 2.19 Å", "other_minima": [{"uncorrected_energy_over_this_in_hse06_ev": 0.51, "unpaired_electrons": 2}], "unpaired_electrons_tried_in_either_method": [0, 2, 4], "starts": {"HSE06": 2, "r²SCAN": 16}, "largest_force_ev_per_angstrom": 0.036, "relaxed_positions_of_atoms_that_moved_over_0.15_angstrom": {"N2": [9.43, 0.46, 6.41], "N3": [5.17, 6.7, 10.0], "N5": [10.26, 4.63, 3.98], "N6": [7.34, 3.51, 0.44], "N7": [8.88, 5.34, 1.8], "N12": [6.78, 1.2, 2.46], "N15": [4.96, 2.77, 1.89], "N20": [10.27, 3.17, 5.9], "O23": [9.76, 2.65, 1.44], "O26": [11.49, 2.22, 3.47], "O27": [6.82, 9.0, 0.03], "O31": [7.27, 4.67, 9.1], "O33": [6.65, 7.12, 2.05], "O35": [1.15, 3.67, 5.1], "O37": [4.26, 6.89, 2.69], "O38": [3.16, 3.56, 6.65], "O39": [8.85, 8.11, 1.51], "O41": [3.58, 7.08, 8.01], "O42": [2.99, 2.64, 0.16], "O43": [8.42, 10.67, 1.16], "O44": [1.83, 5.81, 6.48], "O48": [11.48, 4.74, 1.4], "O50": [7.9, 6.55, -0.36], "O53": [3.16, 5.13, 4.36], "O56": [4.13, 0.5, 3.3], "O58": [-0.02, 0.42, 1.81], "O59": [2.89, 4.65, 1.91], "O61": [3.47, 7.55, 5.44], "O62": [9.42, 0.77, 3.08], "O65": [4.64, 4.71, 0.07], "O69": [2.35, 6.72, 10.31], "O70": [8.64, 2.81, 7.85], "Si73": [3.84, 3.72, 1.01], "Si74": [3.02, 5.91, 2.93], "Si81": [8.02, 6.71, 1.23], "Si82": [9.81, 2.04, 7.06], "Si88": [3.65, 6.25, 9.41], "Si89": [11.29, 3.39, 4.55], "Si93": [8.92, 3.93, 0.78], "Si96": [2.61, 7.19, 6.75], "Si98": [8.37, 9.22, 0.44], "Si106": [6.53, 2.48, 1.37], "Ir110": [6.17, 5.09, 10.7]}}, {"charge": "−2", "unpaired_electrons": 1, "carriers": "on or beside the defect", "lowest_of_the_charges_tried_at_fermi_levels": "above 4.99 eV", "formation_energy_in_r2scan_ev": 14.87, "correction_included_in_hse06_ev": 1.04, "bonds_of_the_added_Ir": "O at 1.98, N at 2.04, O at 2.05, N at 2.18, O at 2.23 Å", "atoms_with_most_spin": [{"atom": "Ir110", "spin": 0.75}, {"atom": "O31", "spin": 0.11, "from_the_added_atom_angstrom": 2.2, "bonds": "Si at 1.54, Ir at 2.23 Å"}], "other_minima": [{"uncorrected_energy_over_this_in_hse06_ev": -0.27, "unpaired_electrons": 1, "carriers": "some trapped elsewhere in the film"}, {"uncorrected_energy_over_this_in_hse06_ev": 0.22, "unpaired_electrons": 3, "carriers": "some trapped elsewhere in the film"}], "unpaired_electrons_tried_in_either_method": [1, 3], "starts": {"HSE06": 3, "r²SCAN": 17}, "largest_force_ev_per_angstrom": 0.025, "relaxed_positions_of_atoms_that_moved_over_0.15_angstrom": {"N2": [9.44, 0.45, 6.38], "N3": [5.15, 6.72, 10.11], "N5": [10.26, 4.62, 3.96], "N6": [7.36, 3.52, 0.48], "N7": [8.91, 5.36, 1.78], "N12": [6.76, 1.18, 2.44], "N15": [4.95, 2.76, 1.89], "N20": [10.25, 3.17, 5.9], "O23": [9.81, 2.67, 1.42], "O26": [11.49, 2.21, 3.48], "O27": [6.82, 9.07, 0.05], "O31": [7.14, 4.73, 8.91], "O33": [6.7, 7.23, 2.12], "O35": [1.13, 3.7, 5.1], "O36": [3.27, 4.76, 8.88], "O38": [3.16, 3.54, 6.62], "O39": [8.87, 8.09, 1.52], "O40": [0.02, 2.6, 10.74], "O41": [3.63, 7.11, 8.03], "O42": [2.91, 2.6, 0.2], "O43": [8.45, 10.66, 1.17], "O44": [1.88, 5.81, 6.46], "O48": [11.5, 4.76, 1.38], "O49": [5.41, 0.12, 7.97], "O50": [7.99, 6.71, -0.43], "O56": [4.1, 0.51, 3.33], "O58": [-0.03, 0.42, 1.82], "O59": [3.02, 4.76, 1.76], "O61": [3.5, 7.55, 5.45], "O62": [9.4, 0.8, 3.07], "O65": [4.76, 4.33, -0.22], "O69": [2.36, 6.71, 10.3], "O70": [8.6, 2.76, 7.83], "Si73": [3.9, 3.69, 0.9], "Si81": [7.97, 6.68, 1.17], "Si82": [9.79, 2.04, 7.05], "Si88": [3.68, 6.25, 9.42], "Si89": [11.28, 3.39, 4.55], "Si93": [8.93, 3.95, 0.78], "Si96": [2.66, 7.2, 6.77], "Si98": [8.39, 9.19, 0.47], "Si106": [6.52, 2.49, 1.36], "Ir110": [6.25, 5.2, 10.89]}}], "notes_on_the_results": {"warnings": ["HSE06 often shares a hole between two O in silica, as at five of our six sites of Al there, where spin resonance finds it on one."]}}